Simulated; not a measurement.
{"property": "adsorption energy", "adsorbate": "SiPh(OMe)3", "adsorbate_name": "trimethoxy(phenyl)silane", "adsorbate_formula": "C9H14O3Si", "surface": "bare Cu₂O(111)", "definition": "The energy of the slab with one adsorbate, less those of the relaxed clean slab and the free adsorbate, so that a negative one means binding. It has no zero-point, thermal or spin–orbit term.", "method": "Plane-wave PAW DFT, with a dipole correction and Gaussian smearing of 0.01 eV, extrapolated to none. r²SCAN+rVV10 relaxed the slabs at a cutoff of 570 eV with the Γ point. rev-vdW-DF2, RPBE-D3, HSE06-D3 and ωB97M-V are self-consistent single points on those structures, at 510 eV (570 for ωB97M-V). D3 is the dftd3 library's, with zero damping for RPBE and Becke–Johnson damping for HSE06. The free adsorbate is in a box, at Γ, relaxed from a conformer that the learned potential OrbMol chose. The DFT code's cutoffs are the middle of a smooth edge, and its single points have its search for lower electronic states. The slab's runs have no spin, and that with the adsorbate was tested for a magnetic state.", "slab": "The slab was cut from the bulk crystal, with 4 trilayers, of which the lowest 2 are held. Its back is bare and relaxed. Its cell has 32 O and 64 Cu, and one adsorbate on one side, which is 0.81 per nm².", "search": "The learned potential PET-MAD with D3 and another learned potential proposed poses from 240 starts and 64 further moves. DFT took a few steps in 10 trials, and went on to relax 5. The search was for the whole molecule, and didn't look for its reactions, whose products may lie much lower. Starts were put in contact, so a barrier may lie between the gas and a structure here.", "known_errors": "Against 25 measured energies of small molecules on bare MgO, TiO₂ and ZnO, r²SCAN+rVV10 passed our check. It missed them by 0.12 eV on average (20% of their mean), always binding too strongly, and changes between like cases by 0.08 eV (23%). The other methods' errors in the energies were 9% in rev-vdW-DF2, 17% in RPBE-D3, 24% in HSE06-D3 and 19% in ωB97M-V. None of those adsorbates had Si, so this case counts as unchecked. In 76 adsorptions of molecules on silicon and, less often, its oxide and nitride, mostly weak ones, the mean differences from our values corrected to CCSD(T) were 8% (0.05 eV) for r²SCAN+rVV10, 10% for rev-vdW-DF2, 12% for ωB97M-V, 15% for RPBE-D3 and 17% for HSE06-D3. In 70 random cases, two searches that were at least as thorough as this one differed by over 0.05 eV in five (by up to 1.2 eV, or about 50%), and in a sixth only one of them found a minimum with the molecule whole. So a lower structure is missed in a few per cent or more. In 25 cases, 1.3 to 2 times the area moved the energy by 0.02 eV on average (1%), and 0.19 at most. In 27 cases on nine crystalline faces, a slab half as thick again moved it by 0.01 eV on average (1%) and 0.08 at most, but on rutile TiO₂(110) the thickness moved it by up to 0.3 eV (12%).", "notes": ["This is the stoichiometric face, whose singly bonded Cu have sunk sideways, 1.6 Å from their sites, and move easily. A face without them may be more stable, and wasn't tried.", "The energies here count from a higher, metastable form."], "adsorption_energy_eV": {"r²SCAN+rVV10": -2.48, "rev-vdW-DF2": -1.97, "RPBE-D3": -2.21, "HSE06-D3": -2.81, "ωB97M-V": -2.91}, "agreement": "The 5 functionals agree on the sign. They span 0.94 eV, or 38% of r²SCAN+rVV10's value.", "log10_of_the_desorption_rate_per_s": {"about": "Only an estimate, which takes the binding energy for the barrier. Its prefactor of 1e16 per second is assumed, and could be off by two or three powers of ten. Each 0.1 eV of error in the energy is about another, and r²SCAN+rVV10 mostly binds too strongly, so the true rate is probably higher, and may lie outside the range. A reaction may come first.", "150 °C": {"r²SCAN+rVV10": -14, "range_over_the_functionals": [-19, -7]}, "300 °C": {"r²SCAN+rVV10": -6, "range_over_the_functionals": [-10, -1]}}, "in_r²SCAN+rVV10": {"geometry": {"about": "A bond here is a distance within 0.4 Å of the sum of two covalent radii, or 0.3 Å with H.", "binding": "2 of its O are each bonded to 1 Cu of the surface; its Si is bonded to 1 O of the surface; 2 of its C are each bonded to 1 Cu of the surface.", "bonds_to_the_surface": {"adsorbate O (which had bonds to 1 C and 1 Si) to surface Cu (which had bonds to 1 O)": {"ang": [1.96, 1.96], "bond_index_ICOBI": [0.25, 0.25]}, "adsorbate Si (which had bonds to 1 C and 3 O) to surface O (which had bonds to 3 Cu)": {"ang": [1.79], "bond_index_ICOBI": [0.54]}, "adsorbate C (which had bonds to 2 C and 1 H) to surface Cu (which had bonds to 1 O)": {"ang": [2.11, 2.16], "bond_index_ICOBI": [0.2, 0.2]}}, "height_of_its_lowest_O_over_the_outermost_O_ang": 1.12, "its_most_changed_bonds_free_and_adsorbed_ang": {"Si–O": [[1.629, 1.771], [1.626, 1.748], [1.637, 1.689]], "Si–C": [[1.85, 1.907]], "C–O": [[1.422, 1.452], [1.419, 1.448], [1.42, 1.412]]}, "largest_move_in_the_slab_but_for_H_ang": {"Cu": 2.01}, "shortest_distance_to_its_periodic_images_ang": 3.09}, "parts_of_the_energy_eV": {"straining_the_slab": 1.67, "straining_the_adsorbate": 2.24, "between_its_periodic_images_without_the_slab": -0.01, "joining_the_two_in_those_shapes": -6.38}, "rVV10's_term_within_the_whole_eV": -0.94, "bader_charges_e": {"net_on_the_adsorbate's_atoms": 0.16, "at_its_closest_bonds_before_and_after": {"adsorbate O (which had bonds to 1 C and 1 Si)": [-1.41, -1.34], "adsorbate Si (which had bonds to 1 C and 3 O)": [3.23, 3.24], "surface O (which had bonds to 3 Cu)": [-1.08, -1.33], "adsorbate C (which had bonds to 2 C and 1 H)": [-0.02, -0.12]}}, "dipole_of_the_free_adsorbate_debye": 0.9, "shift_of_the_vacuum_level_on_adsorption_eV": -1.17, "other_relaxed_structures": [{"binding": "1 of its O is bonded to 1 Cu of the surface; 2 of its C are each bonded to 1 Cu of the surface.", "closest_bonds": ["adsorbate O (which had bonds to 1 C and 1 Si) to surface Cu (which had bonds to 1 O), 1.96 Å", "adsorbate C (which had bonds to 2 C and 1 H) to surface Cu (which had bonds to 1 O), 2.12 Å"], "energy_from_the_same_zero_eV": -2.24}], "structure": {"about": "In Å, from the slab's nearest atom, with z along the outward normal.", "cell_ang": [[11.965, 0.0, 0.0], [-5.982, 10.362, 0.0], [0.0, 0.0, 33.0]], "adsorbate": ["Si -0.37 -0.13 1.74", "C 0.79 2.34 2.50", "C 1.78 3.33 2.60", "C 3.10 3.04 2.32", "C 3.46 1.73 1.93", "C 2.45 0.75 1.79", "C 1.09 1.05 2.06", "H -0.23 2.61 2.73", "H 1.51 4.34 2.90", "H 3.86 3.81 2.39", "H 4.51 1.45 1.86", "H 2.75 -0.28 1.63", "C 0.15 -0.56 4.37", "O -0.81 -0.30 3.37", "H 0.97 -1.19 4.03", "H 0.58 0.38 4.75", "H -0.35 -1.07 5.20", "C -2.95 0.82 2.37", "O -1.88 0.70 1.41", "H -3.80 1.29 1.86", "H -2.63 1.43 3.21", "H -3.25 -0.17 2.73", "C -0.59 -2.91 2.41", "O -0.27 -1.87 1.46", "H 0.33 -3.42 2.70", "H -1.08 -2.49 3.28", "H -1.27 -3.62 1.92"], "nearest_atoms_of_the_slab": ["O 0.00 0.00 0.00", "Cu -0.02 -2.67 -0.31", "Cu -2.38 1.49 -0.31", "Cu 2.98 1.62 -0.12", "O 6.05 0.61 0.24", "O -2.84 -4.87 0.44", "Cu 1.64 -0.68 -0.67", "O 3.30 -1.53 -0.76", "Cu -1.48 -0.74 -0.99", "Cu 0.23 1.77 -0.58", "Cu 4.74 -0.41 -0.48", "Cu 6.16 2.27 -0.44", "Cu -3.15 -3.28 -0.34", "Cu -4.59 -0.38 -0.46", "Cu -1.36 -5.48 -0.40", "Cu 1.72 4.62 -0.26", "O -3.21 -1.52 -0.80", "O 0.28 3.60 -0.75", "Cu 3.47 -3.31 -0.33", "Cu -1.19 4.57 -0.24", "O 0.17 -3.14 -2.09", "O -2.79 2.09 -2.02"]}}, "orbital_levels_from_the_vacuum_eV": {"about": "A thin slab's edges differ from a thick crystal's, and may be those of either face. An empty level within 1.2 eV of the vacuum is left out.", "r²SCAN+rVV10": {"clean_slab_over_the_whole_zone": {"highest_filled": -5.16, "lowest_empty": -4.29}, "free_adsorbate": {"highest_filled": -6.49, "lowest_empty": -1.35}, "with_the_adsorbate_on_the_mesh": {"highest_filled": -3.98, "lowest_empty": -3.07, "shares_of_those_on_the_adsorbate": [0.0, 0.0]}}, "HSE06": {"clean_slab_over_the_whole_zone": {"highest_filled": -5.8, "lowest_empty": -3.76}, "free_adsorbate": {"highest_filled": -6.94}, "with_the_adsorbate_on_the_mesh": {"highest_filled": -4.65, "lowest_empty": -2.56, "shares_of_those_on_the_adsorbate": [0.0, 0.0]}}}, "runs_below": "They are those on the slab with its adsorbate, and any that ran out of memory. The references' had like inputs, and are left out with their warnings. The first steps were stopped after six on purpose, which the DFT code can call a failure.", "run_times": ["relaxations with a learned potential, and not DFT (123 atoms): 62 s on one shared H100.", "search for poses with the learned potential PET-MAD-S 1.6.0 and D3 (123 atoms): 1,933 s on 16 vCPUs (AMD EPYC).", "r²SCAN+rVV10 first steps from several poses in the DFT code, 3 runs (123 atoms): 239 to 968 s each on 8 vCPUs (AMD EPYC, Intel Xeon).", "r²SCAN+rVV10 relaxation, 5 runs (123 atoms): 284 to 984 s each on 8 vCPUs (AMD EPYC, Intel Xeon).", "run in the DFT code that needed more memory, 5 runs: 248 to 1,231 s each on 8 vCPUs (AMD EPYC, Intel Xeon).", "r²SCAN+rVV10 single point, 3 runs (123 atoms): 227 to 615 s each on 16 vCPUs (AMD EPYC, Intel Xeon).", "rev-vdW-DF2 and RPBE single points (123 atoms): 83 s on 8 vCPUs (AMD EPYC).", "HSE06 single point (123 atoms): 1,098 s on 8 vCPUs (Intel Xeon).", "ωB97M-V single point (123 atoms): 1,271 s on 16 vCPUs (AMD EPYC)."]}